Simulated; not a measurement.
{"formula": "Ba2YSbO6", "space_group": "Fm-3m", "property": "spin–orbit splittings at the band edges", "method": {"name": "r²SCAN with spin–orbit coupling", "program": "dft", "known_error": "In our tests on 11 semiconductors with no atom heavier than tellurium, r²SCAN's split-off energies were typically 5% under the measured ones (in Carrier and Wei, arXiv:cond-mat/0403409), while its gaps are usually too narrow, and its spin splittings have had only one test against measurement (Sakano et al., arXiv:1205.3005)."}, "notes": ["The bands, and so the gap, were made self-consistent with spin–orbit coupling, with no atom moved.", "The crystal has an inversion, which with time reversal keeps every level twofold, so no band's spins are split.", "The remaining notes are on the crystal's structure and ground state.", "The gap in r²SCAN is typically 20 to 30% too narrow, by our tests."], "values": {"r²SCAN_gap_without_the_coupling_eV": 4.76, "r²SCAN_gap_with_the_coupling_eV": 4.76, "valence_top_at": "Γ", "conduction_bottom_at": "Γ", "valence_split_off_energy_eV": 0.018, "valence_spin_splitting_meV": 0, "valence_spin_splitting_coefficient_α_eV_Å": 0, "conduction_spin_splitting_meV": 0, "conduction_spin_splitting_coefficient_α_eV_Å": 0}, "structure": {"cell": {"a": 8.434}, "sites": [["Ba", "8c", 0.25, 0.25, 0.25], ["Y", "4a", 0, 0, 0], ["Sb", "4b", 0.5, 0.5, 0.5], ["O", "24e", 0.2639, 0, 0]], "relaxed_in": "r²SCAN", "starting_structure": "a calculated one from the Materials Project"}, "ground_state": {"method": "r²SCAN", "program": "dft", "energy_above_hull_meV_per_atom": 0, "magnetic_order": "none"}, "notes_on_the_results": {"notes": ["Without the coupling, the valence edge at Γ is a threefold level. With it, the edge there is fourfold, counting spins, and a twofold level lies 18 meV lower, which is the split-off energy.", "Without the coupling, the conduction edge isn't a threefold level that lies clear of the other bands, so it gets no split-off energy."]}, "run_times": {"this_property": ["r²SCAN+SOC single point with band energies (10 atoms, 4×4×4 k-mesh, with a search for the band edges): 34 s on 16 vCPUs (Intel Xeon)."]}}